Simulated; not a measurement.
{"formula": "Na3PaCl7", "space_group": "Cm", "property": "refractive index and optical absorption", "method": {"name": "r²SCAN+rVV10 by independent particles, moved to HSE06's gap, without excitons, local fields, phonons or spin–orbit coupling", "program": "dft", "known_error": "We have no test on magnets, and in our tests on 54 other crystals with direct gaps over 1.2 eV, it missed the refractive index measured below the gap by 3% on average."}, "notes": ["Spin–orbit coupling, which is left out, splits a partly filled f shell, and may change the gap and this spectrum markedly.", "The onsets share the error of HSE06's gap. We have no test on such magnets, and in our tests on four magnetic dioxides of actinides HSE06 missed the measured gap by 0.3 eV on average.", "Coordinates of k are in the reciprocal axes of the conventional cell.", "The remaining notes are on the crystal's structure and ground state.", "Few compounds of Pa have been made, so a missing competing phase is likelier than usual.", "A partly filled 5f shell has several states in r²SCAN, and a calculation can end in one that is up to 0.1 eV per atom above the lowest, with another gap and another ranking of the magnetic orders.", "r²SCAN puts the filled 5f levels of protactinium too high and the empty ones too low, so the real gap may be much wider than r²SCAN's, as it was by 1.5 to 2 eV in our tests of three dioxides.", "With spin–orbit coupling a gap in r²SCAN+rVV10 is usually too narrow, so it needn't be nearer the real one than the gap without.", "r²SCAN+rVV10 can choose the wrong magnetic order, or give one to a crystal that really has none."], "caution": "Some of these results are doubtful; see the notes after them.", "structure": {"cell": {"a": 8.557, "b": 10.499, "c": 6.945, "beta": 114.64}, "sites": [["Na", "2a", 0, 0, 0], ["Na", "4b", 0.0669, 0.2537, 0.6012], ["Pa", "2a", 0.4966, 0, 0.0598], ["Cl", "2a", 0.1576, 0, 0.7309], ["Cl", "2a", 0.327, 0, 0.303], ["Cl", "2a", 0.6535, 0, 0.7997], ["Cl", "4b", 0.2287, 0.3414, 0.3448], ["Cl", "4b", 0.418, 0.2437, 0.8957]], "relaxed_in": "r²SCAN+rVV10", "starting_structure": "a calculated one from the Alexandria database"}, "values": {"refractive_index_at_long_wavelengths": 1.67, "electronic_permittivity": 2.78, "refractive_index_at_589_nm": 1.69, "refractive_index_at_589_nm_by_polarisation": {"at 26° from a": 1.68, "at 50° from c": 1.7, "along b": 1.7}, "birefringence_at_long_wavelengths": 0.018, "birefringence_at_589_nm": 0.021, "abbe_number": 44, "onset_of_direct_absorption_at_1_per_μm_eV": 4.91, "onset_above_band_gap_eV": 1.63, "onset_of_direct_absorption_at_10_per_μm_eV": 5.04, "direct_absorption_at_589_nm_per_μm": 0, "efficiency_of_an_ideal_solar_cell_0.5_μm_thick_by_direct_absorption_percent": 0.4}, "ground_state": {"method": "r²SCAN+rVV10", "program": "dft", "energy_above_hull_meV_per_atom": 36, "magnetic_order": "ferromagnetic", "kind_of_order_is_decided_in_this_method": false}, "notes_on_the_results": {"notes": ["Every transition is moved up by 2.17 eV, which makes the least direct gap 3.28 eV, as in HSE06. That is also its band gap.", "The transition across r²SCAN+rVV10's least direct gap, at the zone-boundary point k = (1, 0, −0.5), is forbidden or nearly so: its Kane energy 2|p|²/m is under 0.01 eV. No transition at that point up to 3.0 eV higher has a mean Kane energy of 1 eV.", "Direct absorption that is under 1 per μm, but can still matter in a thick piece, begins at the least direct gap of 3.28 eV.", "Some polarisation reaches 1 per μm at 3.68 eV, but from 3.70 to 4.89 eV none does, and only at 6.02 eV do they all. The first polarisation lies along b and the last at 32° from a, 90° apart. In between, the strongest absorption falls back to 0.00 per μm, at 4.08 eV.", "Up to 10 eV, the mean ε₂, smoothed by 0.1 eV, has peaks of 0.47 at 5.1 eV, 1.5 at 6.8 eV and 2.5 at 8.8 eV.", "The shift exceeds the gap that it corrects, so the strength of the absorption near the edge is uncertain. Where that absorption is strong, the index is uncertain too, even at long wavelengths. In a magnet one shift for all transitions is crude, and those within an ion's own shell, which colour many such crystals, are missing. With Pa, spin–orbit coupling could lower the edge by anything from almost nothing to about 1.2 eV, and no value from this spectrum is corrected for that. If p, d or f levels of Pa form a band edge, spin–orbit coupling mixes them, which can brighten a weak or forbidden transition, though not one that parity forbids, and can shrink the spread between polarisations. r²SCAN+rVV10 misplaces the f levels of Pa, so the transitions from or to them are unreliable.", "A weaker band lies below the main absorption, and the onset at 1 per μm may be either's.", "The remaining notes are on the crystal's structure and ground state.", "The crystal's relaxation moved far from the starting structure.", "The ground state's moments on protactinium are the spins alone, without the orbital moments that spin–orbit coupling brings. The real moments on protactinium, and their order, may be quite different, or they may vanish.", "The magnetic order is undecided, since the lowest states are too close to rank with confidence."]}, "run_times": {"this_property": ["HSE06 single point with band energies, 2 runs (11 atoms, 3×3×3 k-mesh, bands at 6 k-points, spin-polarised): 4.0 to 4.8 min each on 16 vCPUs (Intel Xeon).", "PBEsol+U single point, 2 runs (11 atoms, 12 k-points, spin-polarised): 17 s each on 4 vCPUs (Intel Xeon).", "PBEsol+U search for the lowest filling of the orbitals (11 atoms, 12 k-points, spin-polarised, light settings): 49 s on 4 vCPUs (Intel Xeon).", "r²SCAN+rVV10 single point with independent-particle optics, 2 runs (11 atoms, 144 k-points, spin-polarised): 88 s (1 k-point for the optics, 29 empty bands) and 7.2 min (64 empty bands, k·p interpolation between the k-points) on 16 vCPUs (Intel Xeon).", "Together these used 4.8 vCPU-hours."]}}